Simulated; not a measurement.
{"formula": "Au2Sb3", "space_group": "R-3m", "property": "Mössbauer parameters", "of": {"nucleus": "121Sb"}, "method": {"name": "r²SCAN+rVV10", "program": "dft", "known_error": "In our tests its isomer shifts missed 16 measured ones by 0.5 mm/s on average, and its quadrupole couplings missed 83 measured ones of various elements, three of them Sb's, by 10% in the median."}, "notes": ["The parameters are for atoms at rest. Velocities are for the γ ray of 37.13 keV. The coupling is eQVzz, for the ground level's tabulated quadrupole moment Q of −543 mb (Stone, IAEA, INDC(NDS)-0833, 2021). A site's number counts its element's sites in the structure's order.", "The isomer shift is against InSb, from the density at the nucleus by a straight line that is fitted to the measured shifts of 16 sites. In our tests that line put InSb itself at +0.47 mm/s, and not at zero. How well it ranks similar crystals hasn't been tested.", "Spin–orbit coupling is left out, which can move the gradients at and beside Au and Sb. In our tests it moved some heavy elements' by next to nothing, and Bi's in Bi₂Se₃ by over half."], "caution": "Some of these results are doubtful; see the notes after them.", "values": {"sites": {"Sb1": {"isomer_shift_mm_per_s": -2.14, "quadrupole_coupling_mm_per_s": -1.59, "Vzz_1e21_V_per_m2": 3.63, "asymmetry": 0, "Vzz_axis": "along c"}, "Sb2": {"isomer_shift_mm_per_s": -2.09, "quadrupole_coupling_mm_per_s": -1.49, "Vzz_1e21_V_per_m2": 3.4, "asymmetry": 0, "Vzz_axis": "along c"}, "Sb3": {"isomer_shift_mm_per_s": -2.13, "quadrupole_coupling_mm_per_s": -0.82, "Vzz_1e21_V_per_m2": 1.88, "asymmetry": 0, "Vzz_axis": "along c"}}, "mean_isomer_shift_mm_per_s": -2.12}, "structure": {"cell": {"a": 4.105, "c": 49.197}, "sites": [["Au", "6c", 0, 0, 0.0512], ["Au", "6c", 0, 0, 0.1519], ["Sb", "6c", 0, 0, 0.2524], ["Sb", "6c", 0, 0, 0.3546], ["Sb", "6c", 0, 0, 0.4572]], "relaxed_in": "r²SCAN+rVV10", "starting_structure": "a calculated one, made by putting other elements into a structure from the Materials Project or the Crystallography Open Database and relaxing it with the learned potential PET-OMat"}, "ground_state": {"method": "r²SCAN+rVV10", "program": "dft", "energy_above_hull_meV_per_atom": 35, "magnetic_order": "none"}, "notes_on_the_results": {"notes": ["At Sb2, a coarser mesh of k-points changes the quadrupole coupling by 0.16 mm/s.", "By Löwdin's projections, Sb1's valence shell holds 1.82 s and 3.32 p electrons, of which the p orbital along the axis of Vzz holds 1.07 electrons, and the two across it 1.13 each on average; Sb2's valence shell holds 1.82 s and 3.32 p electrons, of which the p orbital along the axis of Vzz holds 1.07 electrons, and the two across it 1.13 each on average; Sb3's valence shell holds 1.82 s and 3.34 p electrons, of which the p orbital along the axis of Vzz holds 1.10 electrons, and the two across it 1.12 each on average. These counts move charge from anions to cations, so they compare only between sites with like neighbours, and to about 0.03 electron. In our tests an imbalance of under 0.2 electron followed the gradient poorly. In a few test crystals an s electron was worth about −19 mm/s of shift, and a p electron +1."]}, "run_times": {"this_property": ["r²SCAN+rVV10 single point with electric field gradients, 2 runs (10 atoms): 11 s (1,024 k-points) and 19 s (1,600 k-points) on 16 vCPUs.", "r²SCAN+rVV10 single point (10 atoms, 361 k-points): 21 s on 4 vCPUs (AMD EPYC).", "Together these used 9.4 vCPU-minutes."]}}